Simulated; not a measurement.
{"formula": "Al2SiS", "space_group": "I-42d", "property": "large polarons", "method": {"name": "r²SCAN, by Fröhlich's model and Feynman's solution of it, from the band masses, the Born charges and the vibrations at Γ", "program": "dft", "known_error": "In our tests on six simple semiconductors and halides, the electrons' coupling lay within 20% of the value that follows from measurements in five (listed by Devreese, arXiv:cond-mat/0004497) and was half of it in CuCl (whose measured phonon we took from memory), and holes, edges of d or f bands and compounds of Pb, Bi or Po weren't tested."}, "notes": ["Masses are in electron masses, at the polar phonons' energy from each band edge, and α is the Fröhlich coupling. The model leaves out short-range forces, which can trap a carrier whatever its α.", "Here k is in the reciprocal vectors of the cell that is given.", "The remaining notes are on the crystal's structure and ground state.", "The gap in r²SCAN is typically 20 to 30% too narrow, by our tests."], "caution": "Some of these results are doubtful; see the notes after them.", "structure": {"cell": {"a": 5.545, "c": 11.265}, "sites": [["Al", "8d", 0.2469, 0.25, 0.125], ["Si", "4a", 0, 0, 0], ["S", "4b", 0, 0, 0.5]], "relaxed_in": "r²SCAN", "starting_structure": "a calculated one from the Alexandria database"}, "values": {"electron_frohlich_coupling": 0.321, "electron_polaron_binding_meV": 16, "electron_polaron_mass_m_e": 0.41, "hole_frohlich_coupling": 0.426, "hole_polaron_binding_meV": 21, "hole_polaron_mass_m_e": 0.68, "mean_longitudinal_polar_phonon_meV": 49}, "ground_state": {"method": "r²SCAN", "program": "dft", "energy_above_hull_meV_per_atom": 77, "magnetic_order": "none"}, "notes_on_the_results": {"notes": ["ε∞ is 8.70 and ε₀ is 11.8, and 1/ε∞ − 1/ε₀, as a mean over directions, is 0.0305. The longitudinal polar modes that screen most lie between 41 and 62 meV.", "Electrons, at a point near k = (0, 0, 0.91): the conductivity mass is 0.38, and α uses ⟨√m⟩² = 0.39. Summed over the polar modes, α is 0.32, and with a mean phonon of 49 meV the length √(ħ/2mω) is 14.1 Å. The polaron is bound by 15.7 meV, and its mass is 0.41.", "Holes, at a point near k = (0.34, 0.34, 0): the conductivity mass is 0.62, and α uses ⟨√m⟩² = 0.69. Summed over the polar modes, α is 0.43, and with a mean phonon of 49 meV the length √(ħ/2mω) is 10.6 Å. The polaron is bound by 20.9 meV, and its mass is 0.68. With the band's anisotropy, the coupling is taken to add to the polaron's mass as α = 0.48 would in a round band. By direction and band, the masses run from about 0.36 to 1.6 or more, so one mass stands for them only roughly. Another valley at a point near k = (0.32, 0, 0.48), 0.10 eV further from the gap, is left out.", "With so narrow a calculated gap, ε∞ and a light band's mass can be far off, and the polarons' values with them."]}, "run_times": {"this_property": ["r²SCAN DFPT Γ-point phonons, permittivity and Born charges with their ground state (8 atoms, 5×5×5 k-mesh, further k-points of its own for the field's response): 18 s on 16 vCPUs (AMD EPYC).", "r²SCAN single point with band energies, 7 runs (8 atoms, 75 k-points): from 6 s (bands at 1 k-point) to 15 s (bands at 92 k-points) on 4 vCPUs (AMD EPYC), summing to 61 s.", "Together these used 8.9 vCPU-minutes."]}}